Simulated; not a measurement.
{"formula": "AgCuAsO4", "space_group": "I-4", "property": "effective masses", "method": {"name": "r²SCAN without spin–orbit coupling or phonons, as the bare bands' conductivity masses, averaged over each edge's carriers at 300 K", "program": "The DFT code and BoltzTraP2 26.3.1", "known_error": "We have no test on magnets or on bands as narrow as its electrons' and holes', whose masses depend strongly on the functional, and whose real carriers often hop as small polarons."}, "notes": ["A carrier's mass is the harmonic mean over directions.", "The distance to the next band is the least at one k-point, among the states within 0.1 eV of the edge.", "The masses are averaged over magnetic domains.", "The moments are held in their order, which a real crystal may have lost at 300 K. Another order, even of nearly the same energy, can halve or double a heavy mass.", "The remaining notes are on the crystal's structure and ground state.", "r²SCAN binds monovalent Cu in oxides too weakly against divalent Cu and the metal, by about 0.1 eV for each Cu atom in our test against measurement. So it makes Cu₂O unstable against CuO and Cu, though the real one is stable.", "r²SCAN can choose the wrong magnetic order, or give one to a crystal that really has none."], "caution": "Some of these results are doubtful; see the notes after them.", "values": {"electron_mass_mₑ": 7.4, "electron_masses_by_direction_mₑ": {"in the ab plane": 6.8, "along c": 8.9}, "electron_density_of_states_mass_mₑ": 11, "effective_density_of_conduction_states_at_300_K_per_cm3": 8.9e+20, "distance_to_the_next_conduction_band_of_its_spin_eV": 0.69, "hole_mass_mₑ": 3.5, "hole_masses_by_direction_mₑ": {"in the ab plane": 2.7, "along c": 7.3}, "hole_density_of_states_mass_mₑ": 5.5, "effective_density_of_valence_states_at_300_K_per_cm3": 3.3e+20, "distance_to_the_next_valence_band_of_its_spin_eV": 0.01}, "structure": {"cell": {"a": 5.667, "c": 5.89}, "sites": [["Ag", "2a", 0, 0, 0], ["Cu", "2b", 0, 0, 0.5], ["As", "2c", 0, 0.5, 0.25], ["O", "8g", 0.1448, 0.2978, 0.4112]], "relaxed_in": "r²SCAN", "starting_structure": "a calculated one from the Alexandria database"}, "ground_state": {"method": "r²SCAN", "program": "dft", "energy_above_hull_meV_per_atom": 38, "magnetic_order": "antiferromagnetic"}, "notes_on_the_results": {"notes": ["The gap of these bands, 0.87 eV, is well under HSE06's, 2.79, but HSE06 can overstate the gaps of such compounds, so either may be the nearer.", "The magnetic cell is twice as large as the crystal's primitive cell. That folds the bands, so the next band can be the same one, brought from another wavevector.", "The remaining notes are on the crystal's structure and ground state.", "Without a U, the gap in r²SCAN of a compound with moments on an open d shell can be several times too narrow."]}, "run_times": {"this_property": ["r²SCAN single point with band energies, 6 runs (14 atoms, 256 k-points, spin-polarised): from 33 s (bands at 82 k-points) to 76 s (bands at 320 k-points) on 16 vCPUs (AMD EPYC), summing to 5.2 min.", "BoltzTraP2, band interpolation and Boltzmann transport (14 atoms, 6 bands, 512 irreducible k-points): 11 s on 4 vCPUs (Intel Xeon).", "Together these used 84 vCPU-minutes."]}}